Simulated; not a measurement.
{"formula": "SrMg2Sn2", "space_group": "P2_1/m", "property": "band gap", "method": {"name": "HSE06, without phonons or spin–orbit coupling, but for the values that name the coupling", "program": "dft", "known_error": "In our tests HSE06 closed several narrow gaps, of up to 0.3 eV, and an optical one of 0.75 eV. A zero can also be false where the real crystal has a lower symmetry."}, "caution": "The crystal's structure or ground state is in some doubt; see the notes after the results.", "values": {"band_gap_eV": 0.0, "band_gap_with_spin_orbit_eV": 0.0}, "structure": {"cell": {"a": 4.794, "b": 4.795, "c": 12.182, "beta": 91.4}, "sites": [["Sr", "2e", 0.2305, 0.25, 0.2513], ["Mg", "2e", 0.2853, 0.25, 0.8639], ["Mg", "2e", 0.7488, 0.25, 0.5], ["Sn", "2e", 0.2573, 0.25, 0.6379], ["Sn", "2e", 0.7869, 0.25, 1.0001]], "relaxed_in": "r²SCAN", "starting_structure": "a guess, made by putting other elements into another crystal's structure, and relaxing or resizing it with learned potentials"}, "ground_state": {"method": "r²SCAN", "program": "dft", "energy_above_hull_meV_per_atom": 12, "band_gap_eV": 0.0, "band_gap_with_spin_orbit_eV": 0.0, "magnetic_order": "none"}, "notes_on_the_results": {"notes": ["The valence and conduction bands overlap, by at least 0.51 eV.", "When HSE06 is made self-consistent with spin–orbit coupling, any gap is still under 0.05 eV.", "The remaining notes are on the crystal's structure and ground state.", "The crystal lies 12 meV per atom above another structure of this formula, one from OQMD in space group I4/mmm."]}, "run_times": {"this_property": ["HSE06 single point with band energies (10 atoms, 60 k-points, bands at 11 k-points): 51 s on 16 vCPUs (Intel Xeon).", "HSE06+SOC single point with band energies (10 atoms, 60 k-points, bands at 3 k-points): 7.0 min on 32 vCPUs (Intel Xeon).", "Together these used 4.0 vCPU-hours."]}}